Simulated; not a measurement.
{"formula": "CrPd14Al", "space_group": "P4/mmm", "property": "altermagnetism and spin splitting", "method": {"name": "r²SCAN", "program": "dft", "known_error": "Its classing of a given order agreed with a second analysis for all 137 antiferromagnets in our tests, so it is as sure as the calculated order and structure."}, "notes": ["These values belong to the calculated collinear order, which may well not be the real one, and another order would have others.", "The remaining notes are on the crystal's structure and ground state.", "r²SCAN puts the magnetic metals Cr, Fe and Co too low in energy beside many of their compounds, so one that has been made can seem unstable, most of all where that element is among its competing phases.", "r²SCAN can give a metal moments that are too large, or that the real one lacks, and can choose the wrong order."], "caution": "The crystal's structure or ground state is in some doubt; see the notes after the results.", "structure": {"cell": {"a": 5.504, "c": 7.792}, "sites": [["Cr", "1a", 0, 0, 0], ["Pd", "1b", 0, 0, 0.5], ["Pd", "1d", 0.5, 0.5, 0.5], ["Pd", "2e", 0, 0.5, 0.5], ["Pd", "2f", 0, 0.5, 0], ["Pd", "8r", 0.251, 0.251, 0.2433], ["Al", "1c", 0.5, 0.5, 0]], "relaxed_in": "r²SCAN", "starting_structure": "a calculated one from the Alexandria database"}, "values": {"is_altermagnet": false, "largest_spin_moment_within_a_sphere_μB": 3.27}, "ground_state": {"method": "r²SCAN", "program": "dft", "energy_above_hull_meV_per_atom": 14, "magnetic_order": "antiferromagnetic", "kind_of_order_is_decided_in_this_method": false}, "notes_on_the_results": {"notes": ["In the calculated order, spins are parallel out to 5.50 Å, and opposed in 1/3 of the Cr–Cr pairs at 7.79 Å and in all at 9.54 Å. The real crystal's pattern can be another.", "It isn't an altermagnet, since a translation takes one spin's atoms to the other's, which makes the two spins' bands the same at every k-point. None of the orders that were searched is one.", "The remaining notes are on the crystal's structure and ground state.", "The magnetic order is undecided, since the lowest states are too close to rank with confidence."]}}